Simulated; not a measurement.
{"formula": "YPt2In", "space_group": "Amm2", "property": "relaxed structure and formation energy", "method": {"name": "r²SCAN", "program": "our DFT code", "known_error": "On alloys and other crystals with few anions or none in our tests, it missed measured formation enthalpies by 0.05 eV per atom and volumes by 1.5% on average. Its competing phases and elements may have used any of our builds. Put on one zero, their energies agreed within 0.13 meV per atom in nine of ten, but about one magnetic run in fifty ended in another state."}, "notes": ["A learned potential took the relaxation's first steps, and DFT finished it. No distortion of lower symmetry was looked for, except any that an order of spins or orbitals brings, so the crystal may be unstable against one.", "The values with spin–orbit coupling rest on a further run, with no atom moved. All the others leave it out. In our tests on six compounds, our DFT code and VASP differed by 0.01 eV per atom on average in the coupling's effect on the formation energy.", "The hull is built from a list of measured and predicted phases of these elements, in the same method. Most of those were relaxed by a learned potential and then loosely by DFT, which in a few left the potential's cell as it was.", "In our tests the cohesive energies of 22 transition metals missed by 0.4 eV per atom on average, and a compound carries its elements' errors in proportion.", "The states at the Fermi level are averaged over about 0.1 eV.", "A label such as Pt1 counts that element's sites, in the structure's order.", "The formation energy is relative to hcp Y (ferromagnetic in r²SCAN, unlike the real metal; the moments lower that metal by about 40 meV per Y atom), fcc Pt and tetragonal In."], "structure": {"cell": {"a": 4.245, "b": 3.763, "c": 10.243}, "sites": [["Y", "2a", 0, 0, 0], ["Pt", "2a", 0, 0, 0.2726], ["Pt", "2b", 0.5, 0, 0.4414], ["In", "2b", 0.5, 0, 0.71]], "relaxed_in": "r²SCAN", "before_relaxation": {"source": "a calculated one from the Alexandria database", "space_group": "Amm2", "cell": {"a": 4.272, "b": 3.808, "c": 10.288}, "sites": [["Y", "2a", 0, 0, 0], ["Pt", "2a", 0, 0, 0.2741], ["Pt", "2b", 0.5, 0, 0.4423], ["In", "2b", 0.5, 0, 0.7109]]}}, "values": {"formation_energy_eV_per_atom": -1.02, "energy_above_hull_meV_per_atom": 52, "cohesive_energy_eV_per_atom": 5.49, "band_gap_eV": 0.0, "states_at_fermi_level_per_eV_per_atom": 0.31, "unenhanced_sommerfeld_coefficient_mJ_per_K2_per_mol_of_atoms": 0.73, "density_g_per_cm3": 12.05, "volume_Å3_per_atom": 20.45, "magnetic_order": "none", "formation_energy_with_spin_orbit_eV_per_atom": -0.98, "band_gap_with_spin_orbit_eV": 0.0, "states_at_fermi_level_with_spin_orbit_per_eV_per_atom": 0.33, "dimensions_of_bonding": 3, "is_polar": true, "nearest_neighbours_Å": {"Pt–Pt": 2.74, "Pt–In": 2.75, "Y–Pt": 2.79}, "neighbours": {"Y": "7 Pt (1 at 2.79, 4 at 2.90 and 2 at 2.99 Å)", "Pt1": "2 Pt at 2.74 Å, 3 Y (1 at 2.79 and 2 at 2.99 Å) and 4 In at 2.91 Å", "Pt2": "2 Pt at 2.74 Å, 3 In (1 at 2.75 and 2 at 3.03 Å) and 4 Y at 2.90 Å", "In": "7 Pt (1 at 2.75, 4 at 2.91 and 2 at 3.03 Å)"}, "shortest_distances_of_other_pairs_Å": {"Y–In": 3.56, "Y–Y": 3.76, "In–In": 3.76}, "lowest_mixture_of_other_formulas": [{"formula": "YPt2", "space_group": "Cmcm", "share_of_atoms": 0.375, "formation_energy_eV_per_atom": -1.216, "structure_is_from": "our own calculations"}, {"formula": "YPt4In4", "space_group": "P6_3/mmc", "share_of_atoms": 0.375, "formation_energy_eV_per_atom": -0.824, "structure_is_by_analogy": true}, {"formula": "YPtIn", "space_group": "P-62m", "share_of_atoms": 0.25, "formation_energy_eV_per_atom": -1.126, "structure_is_from": "the Materials Project"}], "energy_above_that_mixture_meV_per_atom": 26}, "notes_on_the_results": {"notes": ["The crystal lies 52 meV per atom above another structure of this formula, one from the Materials Project in space group P6_3/mmc. That structure has a formation energy of −1.073 eV per atom and 20.2 Å³ per atom, and is listed with 8 atoms in its primitive cell. On its own mesh of k-points, that structure's gap is zero in r²SCAN. The Materials Project or the COD lists a sample in that space group.", "The YPt₂ in the mixture lies 45 meV per atom below a measured form, which is in space group Fd-3m (COD 2310882).", "No lower state came from starting with parallel spins."]}, "run_times": {"relaxation_and_ground_state": ["The learned potential PET-MAD, first guess at the structure, which DFT may not use (4 atoms): 12 s on 4 vCPUs (AMD EPYC).", "Our DFT code, r²SCAN single point, 4 runs (4 atoms): from 8 s (420 k-points, light settings) to 14 s (420 k-points, spin-polarised, light settings) on 4 vCPUs, summing to 40 s.", "Our DFT code, r²SCAN relaxation (4 atoms, 480 k-points, 5 steps): 12 s on 4 vCPUs (AMD EPYC).", "Our DFT code, r²SCAN relaxation (4 atoms, 2,560 k-points, 6 steps): 34 s on 16 vCPUs (Intel Xeon).", "Our DFT code, r²SCAN single point with band energies (4 atoms, 576 k-points, bands at 456 k-points): 20 s on 4 vCPUs (AMD EPYC).", "Our DFT code, r²SCAN single point with density of states (4 atoms, 1,944 k-points): 22 s on 4 vCPUs (AMD EPYC).", "Our DFT code, r²SCAN+SOC single point with density of states (4 atoms, 1,944 k-points): 18 s on 16 vCPUs (AMD EPYC).", "Together these used 21 vCPU-minutes."]}}